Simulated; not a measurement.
{"formula": "C12H38CuN16O12", "space_group": "P-1", "property": "electric field gradients and quadrupole couplings", "method": {"name": "r²SCAN+rVV10", "program": "dft", "known_error": "In our tests on 74 crystals, none a known magnet or with a U, 83 quadrupole couplings lay typically 10% from the measured ones, but small ones can be far off, and in four salts with nearly degenerate d orbitals Fe's Mössbauer splittings were mostly 1.6 to 3 times too large."}, "notes": ["The gradients are for atoms at rest. Vzz is the tensor's principal value of largest size. A coupling is the size of eQVzz/h, for the isotope's tabulated quadrupole moment Q (Stone, IAEA, INDC(NDS)-0833, 2021). A site's number counts its element's sites in the structure's order.", "The gradients are those of the magnetic state, whose order, uneven filling of the orbitals or slight distortion can give a site a gradient or an asymmetry that the structure's symmetry forbids. Where it makes a site's atoms differ, the largest is given. An NQR line leaves out the hyperfine field of that order, which would split it.", "Our tests had no ²H, and no ¹⁴N in a molecule. Where water or a CH₃, NH₃ or NH₄ group turns, a measured coupling is an average, and can be far smaller.", "The remaining notes are on the crystal's structure and ground state.", "Without a U, the gap in r²SCAN+rVV10 of a compound with moments on an open d shell can be several times too narrow.", "r²SCAN+rVV10 can choose the wrong magnetic order, or give one to a crystal that really has none."], "caution": "Some of these results are doubtful; see the notes after them.", "structure": {"cell": {"a": 7.567, "b": 8.659, "c": 10.638, "alpha": 91.29, "beta": 104.34, "gamma": 105.17}, "sites": [["Cu", "1a", 0, 0, 0], ["C", "2i", 0.0717, 0.46, 0.5336], ["C", "2i", 0.1652, 0.4971, 0.2323], ["C", "2i", 0.2222, 0.843, 0.907], ["C", "2i", 0.2572, 0.3826, 0.9406], ["C", "2i", 0.2967, 0.8642, 0.0512], ["C", "2i", 0.4448, 0.046, 0.5257], ["O", "2i", 0.0077, 0.1147, 0.2653], ["O", "2i", 0.2334, 0.0698, 0.6315], ["O", "2i", 0.2578, 0.9486, 0.2434], ["O", "2i", 0.2667, 0.3775, 0.2588], ["O", "2i", 0.3132, 0.2741, 0.032], ["O", "2i", 0.3651, 0.4614, 0.6383], ["N", "2i", 0.0162, 0.3029, 0.5493], ["N", "2i", 0.0781, 0.9018, 0.8652], ["N", "2i", 0.1877, 0.9141, 0.1104], ["N", "2i", 0.2439, 0.5525, 0.5764], ["N", "2i", 0.2988, 0.768, 0.832], ["N", "2i", 0.3197, 0.9646, 0.5811], ["N", "2i", 0.4601, 0.8332, 0.1101], ["N", "2i", 0.4791, 0.2038, 0.5118], ["H", "2i", 0.0301, 0.4583, 0.2574], ["H", "2i", 0.1155, 0.7655, 0.4995], ["H", "2i", 0.1028, 0.3586, 0.9119], ["H", "2i", 0.1164, 0.2441, 0.5789], ["H", "2i", 0.1348, -0.0049, 0.6666], ["H", "2i", 0.1682, 1.0042, 0.2665], ["H", "2i", 0.1786, 0.2787, 0.2789], ["H", "2i", 0.1374, 0.5161, 0.1288], ["H", "2i", 0.2493, 0.6102, 0.2896], ["H", "2i", 0.2659, 0.7761, 0.7344], ["H", "2i", 0.3043, 0.3648, 0.8537], ["H", "2i", 0.2941, 0.3065, 0.1163], ["H", "2i", 0.3224, 0.5073, 0.9819], ["H", "2i", 0.4201, 0.7379, 0.8714], ["H", "2i", 0.4136, 0.2702, 0.5537], ["H", "2i", 0.4101, 0.7373, 0.5227], ["H", "2i", 0.4924, 0.5378, 0.6636], ["H", "2i", 0.452, 0.1855, 0.9432], ["H", "2i", 0.5186, 0.867, 0.2066]], "relaxed_in": "r²SCAN+rVV10", "starting_structure": "a measured one from the Crystallography Open Database"}, "values": {"sites": {"Cu": {"Vzz_1e21_V_per_m2": -1.76, "asymmetry": 0.13, "Vzz_axis": "at 78° to its shortest bond (to N)", "isotope": "63Cu", "quadrupole_coupling_size_MHz": 9.38, "highest_NQR_line_MHz": 4.7}, "C1": {"Vzz_1e21_V_per_m2": 1.74, "asymmetry": 0.82}, "C2": {"Vzz_1e21_V_per_m2": 4.39, "asymmetry": 0.11}, "C3": {"Vzz_1e21_V_per_m2": 1.29, "asymmetry": 0.82}, "C4": {"Vzz_1e21_V_per_m2": 4.26, "asymmetry": 0.09}, "C5": {"Vzz_1e21_V_per_m2": 1.47, "asymmetry": 0.83}, "C6": {"Vzz_1e21_V_per_m2": 1.77, "asymmetry": 0.89}, "O1": {"Vzz_1e21_V_per_m2": 23.5, "asymmetry": 0.25, "isotope": "17O", "quadrupole_coupling_size_MHz": 14.6, "highest_NQR_line_MHz": 4.32}, "O2": {"Vzz_1e21_V_per_m2": 19.9, "asymmetry": 0.67, "isotope": "17O", "quadrupole_coupling_size_MHz": 12.3, "highest_NQR_line_MHz": 3.45}, "O3": {"Vzz_1e21_V_per_m2": 21.9, "asymmetry": 0.73, "isotope": "17O", "quadrupole_coupling_size_MHz": 13.6, "highest_NQR_line_MHz": 3.75}, "O4": {"Vzz_1e21_V_per_m2": 14.9, "asymmetry": 0.96, "isotope": "17O", "quadrupole_coupling_size_MHz": 9.2, "highest_NQR_line_MHz": 2.45}, "O5": {"Vzz_1e21_V_per_m2": -15.6, "asymmetry": 0.96, "isotope": "17O", "quadrupole_coupling_size_MHz": 9.66, "highest_NQR_line_MHz": 2.57}, "O6": {"Vzz_1e21_V_per_m2": 19.9, "asymmetry": 0.78, "isotope": "17O", "quadrupole_coupling_size_MHz": 12.3, "highest_NQR_line_MHz": 3.37}, "N1": {"Vzz_1e21_V_per_m2": -7.4, "asymmetry": 0.41, "isotope": "14N", "quadrupole_coupling_size_MHz": 3.66, "highest_NQR_line_MHz": 3.12}, "N2": {"Vzz_1e21_V_per_m2": 8.43, "asymmetry": 0.07, "isotope": "14N", "quadrupole_coupling_size_MHz": 4.17, "highest_NQR_line_MHz": 3.2}, "N3": {"Vzz_1e21_V_per_m2": 9.86, "asymmetry": 0.14, "isotope": "14N", "quadrupole_coupling_size_MHz": 4.87, "highest_NQR_line_MHz": 3.83}, "N4": {"Vzz_1e21_V_per_m2": 11.5, "asymmetry": 0.36, "isotope": "14N", "quadrupole_coupling_size_MHz": 5.68, "highest_NQR_line_MHz": 4.77}, "N5": {"Vzz_1e21_V_per_m2": -7.86, "asymmetry": 0.33, "isotope": "14N", "quadrupole_coupling_size_MHz": 3.89, "highest_NQR_line_MHz": 3.24}, "N6": {"Vzz_1e21_V_per_m2": 11.5, "asymmetry": 0.31, "isotope": "14N", "quadrupole_coupling_size_MHz": 5.67, "highest_NQR_line_MHz": 4.69}, "N7": {"Vzz_1e21_V_per_m2": -7.45, "asymmetry": 0.37, "isotope": "14N", "quadrupole_coupling_size_MHz": 3.68, "highest_NQR_line_MHz": 3.1}, "N8": {"Vzz_1e21_V_per_m2": -7.48, "asymmetry": 0.39, "isotope": "14N", "quadrupole_coupling_size_MHz": 3.69, "highest_NQR_line_MHz": 3.13}, "H1": {"Vzz_1e21_V_per_m2": 2.71, "asymmetry": 0.09, "isotope": "2H", "quadrupole_coupling_size_MHz": 0.187, "highest_NQR_line_MHz": 0.145}, "H2": {"Vzz_1e21_V_per_m2": 3.23, "asymmetry": 0.17, "isotope": "2H", "quadrupole_coupling_size_MHz": 0.223, "highest_NQR_line_MHz": 0.177}, "H3": {"Vzz_1e21_V_per_m2": 2.71, "asymmetry": 0.08, "isotope": "2H", "quadrupole_coupling_size_MHz": 0.188, "highest_NQR_line_MHz": 0.144}, "H4": {"Vzz_1e21_V_per_m2": 3.43, "asymmetry": 0.16, "isotope": "2H", "quadrupole_coupling_size_MHz": 0.237, "highest_NQR_line_MHz": 0.188}, "H5": {"Vzz_1e21_V_per_m2": 2.42, "asymmetry": 0.21, "isotope": "2H", "quadrupole_coupling_size_MHz": 0.167, "highest_NQR_line_MHz": 0.135}, "H6": {"Vzz_1e21_V_per_m2": 2.67, "asymmetry": 0.26, "isotope": "2H", "quadrupole_coupling_size_MHz": 0.185, "highest_NQR_line_MHz": 0.151}, "H7": {"Vzz_1e21_V_per_m2": 2.62, "asymmetry": 0.17, "isotope": "2H", "quadrupole_coupling_size_MHz": 0.181, "highest_NQR_line_MHz": 0.144}, "H8": {"Vzz_1e21_V_per_m2": 2.73, "asymmetry": 0.1, "isotope": "2H", "quadrupole_coupling_size_MHz": 0.189, "highest_NQR_line_MHz": 0.147}, "H9": {"Vzz_1e21_V_per_m2": 2.7, "asymmetry": 0.09, "isotope": "2H", "quadrupole_coupling_size_MHz": 0.186, "highest_NQR_line_MHz": 0.144}, "H10": {"Vzz_1e21_V_per_m2": 3.44, "asymmetry": 0.17, "isotope": "2H", "quadrupole_coupling_size_MHz": 0.237, "highest_NQR_line_MHz": 0.188}, "H11": {"Vzz_1e21_V_per_m2": 2.67, "asymmetry": 0.1, "isotope": "2H", "quadrupole_coupling_size_MHz": 0.184, "highest_NQR_line_MHz": 0.143}, "H12": {"Vzz_1e21_V_per_m2": 3.0, "asymmetry": 0.18, "isotope": "2H", "quadrupole_coupling_size_MHz": 0.207, "highest_NQR_line_MHz": 0.165}, "H13": {"Vzz_1e21_V_per_m2": 2.73, "asymmetry": 0.08, "isotope": "2H", "quadrupole_coupling_size_MHz": 0.189, "highest_NQR_line_MHz": 0.145}, "H14": {"Vzz_1e21_V_per_m2": 3.42, "asymmetry": 0.2, "isotope": "2H", "quadrupole_coupling_size_MHz": 0.236, "highest_NQR_line_MHz": 0.189}, "H15": {"Vzz_1e21_V_per_m2": 3.46, "asymmetry": 0.16, "isotope": "2H", "quadrupole_coupling_size_MHz": 0.239, "highest_NQR_line_MHz": 0.189}, "H16": {"Vzz_1e21_V_per_m2": 3.17, "asymmetry": 0.18, "isotope": "2H", "quadrupole_coupling_size_MHz": 0.219, "highest_NQR_line_MHz": 0.174}, "H17": {"Vzz_1e21_V_per_m2": 3.2, "asymmetry": 0.2, "isotope": "2H", "quadrupole_coupling_size_MHz": 0.221, "highest_NQR_line_MHz": 0.177}, "H18": {"Vzz_1e21_V_per_m2": 3.22, "asymmetry": 0.21, "isotope": "2H", "quadrupole_coupling_size_MHz": 0.223, "highest_NQR_line_MHz": 0.179}, "H19": {"Vzz_1e21_V_per_m2": 3.46, "asymmetry": 0.15, "isotope": "2H", "quadrupole_coupling_size_MHz": 0.239, "highest_NQR_line_MHz": 0.188}}}, "ground_state": {"method": "r²SCAN+rVV10", "program": "dft", "energy_above_hull_meV_per_atom": 314, "magnetic_order": "ferromagnetic", "kind_of_order_is_decided_in_this_method": false}, "notes_on_the_results": {"notes": ["By Löwdin's projections, Cu's d orbitals hold 9.36 electrons, and dxy + dx²−y² − (dxz + dyz)/2 − dz² is −0.45, with z along the axis of Vzz. These counts move charge from anions to cations, so they compare only between sites with like neighbours, and to about 0.03 electron. A positive imbalance makes Vzz more positive, but uneven p orbitals, which aren't counted, often outweigh it.", "Where the asymmetry is near 1, Vzz's sign and axis say little.", "The remaining notes are on the crystal's structure and ground state.", "The magnetic order is undecided, since the lowest states are too close to rank with confidence. The spins lie 7.6 Å or more apart and hardly couple, so they would be paramagnetic at all but the lowest temperatures."]}, "run_times": {"this_property": ["r²SCAN+rVV10 single point with electric field gradients (79 atoms, 80 k-points, spin-polarised): 1.9 min on 16 vCPUs (AMD EPYC).", "r²SCAN+rVV10 single point (79 atoms, 80 k-points, spin-polarised): 2.7 min on 16 vCPUs (AMD EPYC).", "Together these used 74 vCPU-minutes."]}}